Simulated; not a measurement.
{"formula": "CaNi2Ga2", "space_group": "I4/mmm", "property": "altermagnetism and spin splitting", "method": {"name": "r²SCAN", "program": "dft", "known_error": "Its classing of a given order agreed with a second analysis for all 137 antiferromagnets in our tests, so it is as sure as the calculated order and structure."}, "caution": "The crystal's structure or ground state is in some doubt; see the notes after the results.", "structure": {"cell": {"a": 3.997, "c": 10.356}, "sites": [["Ca", "2a", 0, 0, 0], ["Ni", "4d", 0, 0.5, 0.25], ["Ga", "4e", 0, 0, 0.3709]], "relaxed_in": "r²SCAN", "starting_structure": "a calculated one from the Alexandria database"}, "values": {"is_altermagnet": false, "largest_spin_moment_within_a_sphere_μB": 0.22}, "ground_state": {"method": "r²SCAN", "program": "dft", "energy_above_hull_meV_per_atom": 52, "magnetic_order": "antiferromagnetic", "kind_of_order_is_decided_in_this_method": false}, "notes_on_the_results": {"notes": ["In the calculated order, spins are parallel out to 4.00 Å, and opposed in all of the Ni–Ni pairs at 5.18 Å and in none at 5.65 Å. The real crystal's pattern can be another.", "It isn't an altermagnet, since a translation takes one spin's atoms to the other's, which makes the two spins' bands the same at every k-point. None of the orders that were searched is one.", "The remaining notes are on the crystal's structure and ground state.", "The magnetic order is undecided, since the lowest states are too close to rank with confidence. DFT often gives a metal weak moments that the real one lacks, so this one's may not be real."]}}